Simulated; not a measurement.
{"material": "amorphous Si₇₂B₂₈ oxide", "family": "silicate glasses and oxynitrides", "design": {"base": "Si", "second": "B", "second_percent": 28, "third": null, "third_percent": 0, "fourth": null, "fourth_percent": 0, "nitrogen": 0}, "nominal_atomic_percent": {"B": 9.79, "O": 65.03, "Si": 25.17}, "method": "One cell of this glass, which learned potentials quenched from the melt and DFT then relaxed. One cell's values scatter about the glass's. Springs kept the hot anions from pairing. So fast a quench leaves more disorder than a real glass has, and the composition may really crystallise or unmix. VASP then calculated the cells in r²SCAN+rVV10 at one k-point, without spin. A cell counts as relaxed if no force is over 0.15 eV/Å. A learned potential proposes how the ions follow a strain or a field, and directions in which it slides are pinned. That can leave one cell's modulus a fifth too high. The moduli are Voigt's averages, an upper bound. Neighbours are counted within 1.32 times the cation's usual distance to its three nearest anions, and their means are over the cations. The mean bond length averages each kind of bond's median. The formation energy is from the elements' crystals and molecules, whose runs had their own cutoff and k-meshes, with no correction. The electrons' responses are plain r²SCAN's. The spectrum is of independent electrons on a finer mesh, with the empty bands raised by HSE06's shift. Tauc's line is fitted where α is 30,000 to 200,000 per cm, and no gap is given where it ends well below the cells' lowest transitions. The index is at 633 nm, from ε∞ in a finite field, with that spectrum's dispersion.", "check_against_measurements": {"summary": "Against measurements on dense films and bulk glasses of oxides and oxynitrides, this method's mean error, and its root-mean-square error in a change, were: density 1% low and 5% (45 cases); Young's modulus 18% low and 21% (29 cases); index 1% high and 3% (34 cases); dielectric constant κ 3% low and 37% (76 cases); Tauc gap 13% low and 23% (31 cases, and 1 with no value). Over amorphous materials of all sorts, they were 1% high and 2% for 50 bond lengths, and 1% high and 13% for 53 coordination numbers. No formation energy or thermal conductivity was compared.", "properties": {"density": {"bar": "met", "least_change_taken_as_resolved": "12%"}, "Young's modulus": {"bar": "missed, with an error in a change of 21% (23% among films), against a bar of 11% and 64% for predicting no change", "least_change_taken_as_resolved": "26%"}, "refractive index": {"bar": "missed, with an error in a change of 4.1% among films, against a bar of 3.5% and 19% for predicting no change", "least_change_taken_as_resolved": "7%"}, "dielectric constant κ": {"bar": "missed, with an error in a change of 37% (45% among films), against a bar of 15% and 90% for predicting no change", "least_change_taken_as_resolved": "57%"}, "Tauc gap": {"bar": "missed, with an error in a change of 23%, against a bar of 9% and 39% for predicting no change", "least_change_taken_as_resolved": "26%"}, "mean bond length": {"bar": "missed, with an error in a change of 2.7% among films, against a bar of 2% and 22% for predicting no change", "least_change_taken_as_resolved": "4%"}, "mean coordination number": {"bar": "missed, with an error in a change of 13% (15% among films), against a bar of 10% and 69% for predicting no change", "least_change_taken_as_resolved": "17%"}}}, "atoms_in_the_cell": {"B": 10, "O": 67, "Si": 26}, "density_g_per_cm3": 2.079, "youngs_modulus_gpa": 44.703, "mean_coordination": 3.722, "mean_bond_length_angstrom": 1.563, "formation_energy_ev_per_atom": -2.865, "bulk_modulus_gpa": 35.681, "shear_modulus_gpa": 17.311, "failures": [], "structure_from_the_learned_potential": {"cubic_cell_side_angstrom": 11.498, "positions_angstrom": {"B": [[7.084, 5.828, 4.457], [0.911, 9.475, 2.237], [1.586, 9.314, 6.709], [9.011, 1.624, 9.47], [3.165, 5.049, 10.154], [7.477, 8.955, 1.047], [2.441, 3.741, 0.567], [6.313, 9.173, 4.885], [2.181, 0.736, 10.465], [6.137, 2.581, 1.835]], "O": [[0.566, 2.762, 9.066], [3.877, 8.222, 11.378], [6.031, 6.498, 0.215], [2.813, 3.058, 1.685], [0.381, 10.303, 1.29], [0.914, 0.251, 10.693], [7.744, 6.792, 9.751], [9.76, 9.891, 8.069], [6.046, 5.921, 3.589], [1.323, 3.402, 4.401], [8.721, 1.057, 1.232], [2.262, 10.154, 7.54], [9.918, 11.436, 5.945], [9.364, 11.251, 3.41], [8.037, 1.522, 4.887], [5.094, 1.883, 1.299], [9.46, 7.045, 5.802], [8.191, 10.036, 1.405], [1.476, 9.206, 10.664], [3.117, 0.596, 2.62], [4.245, 5.608, 9.539], [1.751, 5.613, 5.847], [6.105, 8.959, 1.076], [8.59, 5.391, 0.204], [7.785, 9.39, 9.719], [3.012, 1.059, 11.494], [10.295, 6.974, 3.338], [9.839, 3.434, 1.023], [1.941, 4.958, 9.525], [5.411, 1.146, 5.116], [6.929, 6.358, 5.727], [6.838, 0.199, 2.99], [4.395, 0.078, 7.32], [8.199, 7.867, 0.668], [10.834, 4.968, 4.957], [10.809, 4.733, 10.339], [2.154, 8.214, 6.149], [8.319, 5.384, 4.064], [9.663, 2.094, 8.352], [3.63, 6.695, 4.525], [1.396, 0.805, 4.679], [0.031, 0.311, 7.977], [6.278, 2.719, 3.204], [1.599, 10.006, 3.297], [3.49, 10.828, 4.901], [3.339, 4.568, 11.433], [3.787, 10.164, 9.626], [5.55, 7.857, 8.85], [4.353, 7.21, 2.122], [2.913, 7.775, 9.026], [10.566, 1.912, 4.283], [7.107, 3.076, 1.013], [1.147, 5.776, 3.234], [2.639, 0.851, 9.164], [5.427, 8.531, 4.087], [0.283, 9.61, 6.42], [5.932, 10.184, 5.704], [10.378, 9.987, 10.602], [0.793, 8.12, 2.084], [4.001, 6.523, 7.057], [11.096, 5.886, 1.116], [7.619, 8.747, 4.952], [1.223, 3.463, 0.02], [7.743, 8.138, 7.49], [8.627, 2.488, 10.445], [0.216, 2.432, 6.533], [8.731, 0.3, 9.636]], "Si": [[2.99, 8.871, 10.207], [0.931, 4.952, 4.617], [0.727, 4.005, 10.062], [0.37, 10.295, 11.168], [0.099, 6.711, 2.414], [7.615, 6.593, 11.348], [8.561, 2.519, 0.572], [7.163, 8.07, 8.963], [9.731, 6.058, 4.543], [9.47, 0.782, 4.654], [5.093, 7.705, 0.79], [2.865, 6.786, 5.931], [8.26, 11.382, 2.239], [10.764, 10.681, 7.086], [3.276, 11.082, 8.377], [3.507, 1.614, 1.437], [0.513, 2.129, 4.97], [7.968, 7.587, 6.035], [4.769, 11.306, 5.766], [9.17, 10.253, 9.531], [2.376, 11.327, 3.838], [4.885, 7.073, 3.624], [6.627, 1.407, 4.089], [4.228, 6.926, 8.596], [10.115, 4.878, 0.316], [11.238, 1.911, 7.977]]}}, "structure_relaxed_by_dft": {"cubic_cell_side_angstrom": 11.512, "positions_angstrom": {"B": [[7.089, 5.849, 4.445], [0.909, 9.48, 2.243], [1.601, 9.325, 6.719], [9.028, 1.62, 9.481], [3.166, 5.056, 10.177], [7.486, 8.97, 1.041], [2.441, 3.736, 0.574], [6.322, 9.191, 4.891], [2.179, 0.745, 10.489], [6.156, 2.583, 1.836]], "O": [[0.565, 2.752, 9.084], [3.882, 8.235, 11.38], [6.035, 6.515, 0.216], [2.805, 3.053, 1.697], [0.371, 10.308, 1.297], [0.91, 0.265, 10.726], [7.742, 6.805, 9.762], [9.772, 9.897, 8.08], [6.054, 5.946, 3.571], [1.32, 3.405, 4.414], [8.728, 1.069, 1.249], [2.273, 10.166, 7.554], [9.946, 11.443, 5.953], [9.382, 11.253, 3.412], [8.05, 1.489, 4.909], [5.094, 1.888, 1.333], [9.466, 7.054, 5.805], [8.202, 10.058, 1.386], [1.483, 9.241, 10.68], [3.116, 0.584, 2.621], [4.24, 5.633, 9.564], [1.756, 5.63, 5.843], [6.112, 8.975, 1.066], [8.603, 5.399, 0.196], [7.792, 9.399, 9.728], [3.021, 1.066, 11.511], [10.31, 6.975, 3.341], [9.851, 3.443, 1.033], [1.942, 4.954, 9.543], [5.417, 1.137, 5.107], [6.929, 6.394, 5.711], [6.856, 0.179, 3.002], [4.391, 0.093, 7.327], [8.206, 7.875, 0.666], [10.848, 4.977, 4.967], [10.821, 4.732, 10.353], [2.179, 8.234, 6.152], [8.329, 5.391, 4.067], [9.682, 2.087, 8.358], [3.653, 6.717, 4.536], [1.39, 0.8, 4.677], [0.035, 0.297, 7.998], [6.34, 2.707, 3.204], [1.598, 10.014, 3.303], [3.487, 10.847, 4.912], [3.34, 4.57, 11.456], [3.795, 10.181, 9.635], [5.549, 7.874, 8.856], [4.348, 7.24, 2.119], [2.909, 7.795, 9.037], [10.575, 1.91, 4.29], [7.109, 3.075, 0.99], [1.144, 5.777, 3.234], [2.631, 0.85, 9.18], [5.452, 8.552, 4.072], [0.292, 9.616, 6.436], [5.918, 10.186, 5.726], [10.389, 10.008, 10.615], [0.79, 8.125, 2.083], [3.997, 6.529, 7.074], [11.11, 5.894, 1.111], [7.638, 8.785, 4.966], [1.224, 3.457, 0.019], [7.745, 8.141, 7.498], [8.662, 2.485, 10.464], [0.224, 2.412, 6.543], [8.737, 0.296, 9.643]], "Si": [[2.992, 8.893, 10.217], [0.932, 4.958, 4.621], [0.724, 4.001, 10.074], [0.365, 10.319, 11.188], [0.099, 6.717, 2.412], [7.622, 6.598, 11.361], [8.575, 2.526, 0.574], [7.164, 8.082, 8.97], [9.74, 6.064, 4.549], [9.49, 0.768, 4.661], [5.094, 7.723, 0.786], [2.876, 6.801, 5.934], [8.277, 11.39, 2.239], [10.782, 10.683, 7.1], [3.278, 11.103, 8.39], [3.508, 1.613, 1.446], [0.513, 2.125, 4.974], [7.978, 7.61, 6.036], [4.768, 11.323, 5.775], [9.177, 10.265, 9.542], [2.375, 11.335, 3.84], [4.892, 7.1, 3.617], [6.647, 1.392, 4.095], [4.224, 6.942, 8.61], [10.127, 4.884, 0.316], [11.258, 1.899, 7.99]]}}, "run_times": ["melt and quench on the learned potential PET-MAD-S 1.6, 6 runs (100 to 103 atoms): 3,117 to 4,830 s each on 4 vCPUs (AMD EPYC, Intel Xeon).", "r²SCAN+rVV10 relaxation in VASP, 6 runs (100 to 103 atoms): 241 to 648 s each on 16 vCPUs (AMD EPYC, Intel Xeon).", "r²SCAN response to a field in VASP, 4 runs (100 to 103 atoms): 569 to 1,687 s each on 16 vCPUs (AMD EPYC, Intel Xeon).", "r²SCAN response to a field in VASP (again, by damped steps, as the Born charges had missed their sum rule), 3 runs (100 to 103 atoms): 1,011 to 1,129 s each on 16 vCPUs (Intel Xeon).", "r²SCAN+rVV10 force constants in VASP, 4 runs (100 to 103 atoms): 409 to 739 s each on 16 vCPUs (AMD EPYC, Intel Xeon).", "r²SCAN+rVV10 elastic constants in VASP, 6 runs (100 to 103 atoms): 703 to 1,034 s each on 16 vCPUs (AMD EPYC, Intel Xeon).", "HSE06 levels in VASP, 4 runs (100 to 103 atoms): 112 to 147 s each on 16 vCPUs (AMD EPYC, Intel Xeon).", "r²SCAN optical spectrum in VASP, 4 runs (100 to 103 atoms): 348 to 717 s each on 16 vCPUs (AMD EPYC, Intel Xeon)."]}